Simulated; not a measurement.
{"formula": "BaZnO2", "space_group": "P3_121", "property": "electric field gradients and quadrupole couplings", "method": {"name": "r²SCAN", "program": "dft", "known_error": "In our tests on 74 crystals, 83 quadrupole couplings of various elements lay typically 10% from the measured ones, and within 25% four times in five, though small ones can be far off."}, "notes": ["The gradients are for atoms at rest. Vzz is the tensor's principal value of largest size. A coupling is the size of eQVzz/h, for the isotope's tabulated quadrupole moment Q (Stone, IAEA, INDC(NDS)-0833, 2021).", "The remaining notes are on the crystal's structure and ground state.", "The gap in r²SCAN is typically 20 to 30% too narrow, by our tests."], "values": {"sites": {"Ba": {"Vzz_1e21_V_per_m2": -4.48, "asymmetry": 0.51, "isotope": "137Ba", "quadrupole_coupling_size_MHz": 25.6, "highest_NQR_line_MHz": 13.3}, "Zn": {"Vzz_1e21_V_per_m2": -6.32, "asymmetry": 0.34, "Vzz_axis": "at 26° to its shortest bond (to O)", "isotope": "67Zn", "quadrupole_coupling_size_MHz": 18.6, "highest_NQR_line_MHz": 5.47}, "O": {"Vzz_1e21_V_per_m2": 7.1, "asymmetry": 0.14, "isotope": "17O", "quadrupole_coupling_size_MHz": 4.4, "highest_NQR_line_MHz": 1.31}}}, "structure": {"cell": {"a": 5.881, "c": 6.729}, "sites": [["Ba", "3a", 0.346, 0, "1/3"], ["Zn", "3b", 0.4162, 0, "5/6"], ["O", "6c", 0.1272, 0.7036, 0.9593]], "relaxed_in": "r²SCAN", "starting_structure": "a measured one from the Crystallography Open Database"}, "ground_state": {"method": "r²SCAN", "program": "dft", "energy_above_hull_meV_per_atom": 0, "magnetic_order": "none"}, "run_times": {"this_property": ["r²SCAN single point with electric field gradients (12 atoms, 243 k-points): 8 s on 4 vCPUs (AMD EPYC)."]}}